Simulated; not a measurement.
{"formula": "BaMgBr4", "space_group": "I4_1/a", "property": "relaxed structure and formation energy", "method": {"name": "r²SCAN+rVV10", "program": "dft"}, "notes": ["A learned potential took the relaxation's first steps, and DFT finished it. No distortion of lower symmetry was looked for, except any that an order of spins or orbitals brings, so the crystal may be unstable against one.", "The hull is built from a list of measured and predicted phases of these elements, in the same method. Most of those were relaxed by a learned potential and then loosely by DFT, which in a few left the potential's cell as it was.", "The formation energy is relative to bcc Ba, hcp Mg and solid Br₂.", "Our list of phases has no other structure of this formula, so none was compared.", "The gap of a halide in r²SCAN+rVV10 is typically 25 to 35% too narrow, by our tests."], "structure": {"origin_choice": 2, "cell": {"a": 7.133, "c": 15.659}, "sites": [["Ba", "4a", 0, 0.25, 0.125], ["Mg", "4b", 0, 0.25, 0.625], ["Br", "16f", 0.1588, 0.0045, 0.2909]], "relaxed_in": "r²SCAN+rVV10", "before_relaxation": {"source": "a calculated one from the Alexandria database", "space_group": "I4_1/a", "origin_choice": 2, "cell": {"a": 7.242, "c": 16.069}, "sites": [["Ba", "4a", 0, 0.25, 0.125], ["Mg", "4b", 0, 0.25, 0.625], ["Br", "16f", 0.156, 0.0059, 0.2925]]}}, "values": {"formation_energy_eV_per_atom": -2.084, "energy_above_hull_meV_per_atom": 49, "cohesive_energy_eV_per_atom": 3.75, "band_gap_eV": 4.98, "gap_is_direct": true, "least_direct_gap_eV": 4.98, "density_g_per_cm3": 4.01, "volume_Å3_per_atom": 33.2, "magnetic_order": "none", "dimensions_of_bonding": 3, "is_polar": false, "nearest_neighbours_Å": {"Mg–Br": 2.51, "Ba–Br": 3.28}, "neighbours": {"Ba": "8 Br (4 at 3.28 and 4 at 3.33 Å) [BaBr₈ triangular dodecahedron]", "Mg": "4 Br at 2.51 Å [MgBr₄ tetrahedron, angles 106 to 117°]", "Br": "1 Mg at 2.51 Å and 2 Ba at 3.28 and 3.33 Å"}, "lowest_mixture_of_other_formulas": [{"formula": "BaBr2", "space_group": "Pnma", "share_of_atoms": 0.5, "formation_energy_eV_per_atom": -2.556, "structure_is_from": "the Materials Project"}, {"formula": "MgBr2", "space_group": "P-3m1", "share_of_atoms": 0.5, "formation_energy_eV_per_atom": -1.71, "structure_is_from": "the Materials Project"}], "energy_above_that_mixture_meV_per_atom": 49}, "notes_on_the_results": {"notes": ["Through its 8 Br, Ba shares edges with 4 Ba, and corners with 8 Mg. Through its 4 Br, Mg shares corners with 8 Ba.", "No moments survive from a start with parallel spins.", "The band gap is direct, at Γ."], "on_the_method": {"known_error": "On compounds with a large volume per atom in our tests, it missed measured formation enthalpies by 0.06 eV per atom and volumes by 1.7% on average. Its competing phases and elements may have used any of our builds. Put on one zero, their energies agreed within 0.13 meV per atom in nine of ten, but about one magnetic run in fifty ended in another state."}}, "run_times": {"relaxation_and_ground_state": ["The learned potential PET-MAD, first guess at the structure, which DFT may not use (12 atoms): 14 s on 4 vCPUs (Intel Xeon).", "r²SCAN+rVV10 single point, 2 runs (12 atoms): 11 s (32 k-points, spin-polarised) and 11 s (128 k-points) on 4 vCPUs (Intel Xeon).", "r²SCAN+rVV10 relaxation (12 atoms, 32 k-points, 5 steps): 5 s on 16 vCPUs (Intel Xeon).", "r²SCAN+rVV10 single point with band energies, 2 runs (12 atoms, 32 k-points): 9 s (bands at 3 k-points) and 15 s (bands at 24 k-points) on 4 vCPUs (Intel Xeon).", "Together these used 5.3 vCPU-minutes."]}}